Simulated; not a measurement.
{"material": "ErGa₂ on 6H-SiC(000-1)", "family": "contacts to silicon carbide", "design": {"semiconductor": "6H-SiC", "face": "(000-1)", "contact": "ErGa2"}, "name": "ErGa₂ on 6H-SiC(000-1)", "semiconductor": "6H-SiC", "semiconductor_face": "(000-1)", "contact": "ErGa2", "contact_structure": "relaxed from COD 1525485", "contact_space_group": "P6/mmm", "spin": "none, so any magnetic order is left out", "terminating_element": null, "segregated_element": null, "method": "Periodic cells of alternating semiconductor and contact, each with two interfaces and its own orientation of the contact, which takes the strain. The learned potential PET-MAD chose each cell's endings and arrangement. Our DFT code then relaxed all but the semiconductor's middle in r²SCAN (PAW, 480 eV). A barrier joins r²SCAN's Fermi level to the bulk's HSE06 band edges through the electrostatic potential in that middle, with spin–orbit coupling in the valence edge. It is the named face's, and the interface energy is the mean of that face's and the opposite one's. The interface energy is against the bulk semiconductor and the strained contact, whose strain energy is the learned potential's, at the chemical potentials given, which are in the middle of any range that is left free, and against the pure element for any added atoms. That with no reservoir has each cell at the potentials that favour it least, of those that the two crystals allow. A relaxation has settled once its forces are under 0.12 eV/Å and the next step promises under 0.03 eV, or once they are under 0.35 eV/Å and two steps have gained under 0.03 eV.", "check_against_measurements": {"summary": "This method failed its comparison with measurements on such contacts. Against 8 published barriers of cleanly laid or reacted contacts on bare 6H-SiC, it was 0.39 eV off (root mean square), and 0.18 eV too high on average. Seven more, on oxygen-covered 3C-SiC, were 0.71 eV too low. Over all 15, the difference between two contacts was 0.51 eV off, which is worse than the 0.41 eV of predicting none, and had the right sign in only 12 of 23 pairs that differ by 0.2 eV or more. Most compounds, and interface energies, are unchecked. The calculated gaps are 0.11 to 0.14 eV under the measured ones in Hara's thesis (Kyoto University). So these values are this method's, and aren't known to be a real contact's.", "properties": {}}, "known_limit": "Where our DFT code holds a lanthanide's 4f shell in the core, it uses pslibrary's PAW files with an added f projector. That projector was set by agreement with VASP, so a repeat in VASP isn't wholly independent.", "notes": ["on this polar face the barrier is rough, as the potential's slope in the semiconductor's middle is followed in a straight line to the face", "the 4f electrons of Er are held in the core, as for a trivalent atom", "every interface is clean and at 0 K; the search lets the outer 3 to 4 Å of each crystal mix, which for a reactive metal can take up most or all of the contact, as that may be only 11 Å thick", "the search is short and can miss the lowest arrangement, and the barriers have no image lowering or band bending", "the k-mesh is shifted to leave out the zone's centre, so states at a band's very edge aren't sampled; a negative barrier means that the Fermi level lies in the band, and its size is rough", "VASP supplied the band edges' small steps from the k-mesh to the true extrema, and the spin–orbit shift", "the learned potential was given Y in place of Er", "the search could add or remove outer atoms, so the element that meets the contact needn't be the one that usually ends this face"], "electron_barrier_eV": 1.74, "hole_barrier_eV": 1.17, "hse06_band_gap_eV": 2.91, "interface_energy_J_per_m2": 1.59, "interface_energy_with_no_reservoir_J_per_m2": 2.04, "values_are": "means over the cells", "cells_without_a_result": 0, "barrier_standard_error_eV": 0.3, "barrier_standard_error_is": "from these cells' scatter", "chemical_potentials_against_the_elements_eV": {"Si": -0.36, "C": -0.36, "Er": -1.1, "Ga": -0.55}, "cells": [{"contact_face": "(0001)", "contact_strains_percent": [-2.0, -2.0], "area_angstrom2": 57.4, "formula": "C63Er16Ga24Si63", "electron_barrier_eV": 1.61, "hole_barrier_eV": 1.3, "interface_energy_J_per_m2": 1.45, "rough_electron_barrier_at_the_opposite_face_eV": 1.44, "k_mesh": [4, 4, 1], "largest_force_eV_per_angstrom": 0.091, "relaxation_settled": true, "thickest_mixed_layer_angstrom": 0.0, "contact_atoms": 40, "contact_atoms_over_3.6_angstrom_from_the_semiconductors": 32, "structure_from_the_learned_potential": {"lattice_angstrom": [[6.153, 5.329, 0.0], [-7.692, 2.664, 0.0], [4.625, 0.002, 37.972]], "species": ["Ga", "Ga", "Ga", "Ga", "Ga", "Ga", "Ga", "Ga", "Er", "Er", "Er", "Er", "Si", "Si", "Si", "Si", "Si", "Si", "Si", "C", "C", "C", "C", "C", "C", "C", "Si", "Si", "Si", "Si", "Si", "Si", "Si", "C", "C", "C", "C", "C", "C", "C", "Si", "Si", "Si", "Si", "Si", "Si", "Si", "C", "C", "C", "C", "C", "C", "C", "Si", "Si", "Si", "Si", "Si", "Si", "Si", "C", "C", "C", "C", "C", "C", "C", "Si", "Si", "Si", "Si", "Si", "Si", "Si", "C", "C", "C", "C", "C", "C", "C", "Si", "Si", "Si", "Si", "Si", "Si", "Si", "C", "C", "C", "C", "C", "C", "C", "Si", "Si", "Si", "Si", "Si", "Si", "Si", "C", "C", "C", "C", "C", "C", "C", "Si", "Si", "Si", "Si", "Si", "Si", "Si", "C", "C", "C", "C", "C", "C", "C", "Si", "Si", "Si", "Si", "Si", "Si", "Si", "C", "C", "C", "C", "C", "C", "C", "Er", "Er", "Er", "Er", "Ga", "Ga", "Ga", "Ga", "Ga", "Ga", "Ga", "Ga", "Er", "Er", "Er", "Er", "Ga", "Ga", "Ga", "Ga", "Ga", "Ga", "Ga", "Ga", "Er", "Er", "Er", "Er"], "cartesian_positions_angstrom": [[-1.551, 4.445, -15.147], [-4.609, 1.817, -15.114], [2.252, 3.106, -15.111], [-0.756, 0.414, -15.11], [-3.132, 6.188, -14.969], [0.749, 4.94, -14.966], [-2.27, 2.204, -14.976], [-6.164, 3.553, -14.727], [3.064, 5.332, -12.995], [-3.655, 3.793, -12.87], [0.06, 2.945, -12.864], [-1.065, 6.6, -12.858], [-1.54, 4.441, -10.492], [-3.065, 1.767, -10.424], [1.544, 4.458, -10.424], [4.598, 4.441, -10.425], [-0.003, 1.676, -10.344], [-4.7, 4.494, -10.344], [0.088, 7.156, -10.342], [-0.006, 3.525, -9.839], [-3.1, 3.578, -9.835], [-1.51, 6.228, -9.84], [3.067, 3.584, -9.728], [1.569, 6.214, -9.728], [-1.559, 0.868, -9.726], [-6.153, 3.556, -9.662], [-0.002, 3.546, -7.908], [-3.082, 3.562, -7.906], [-1.53, 6.222, -7.908], [3.072, 3.568, -7.854], [-1.547, 0.879, -7.852], [1.554, 6.217, -7.854], [-6.152, 3.554, -7.814], [-0.002, 5.325, -7.278], [-1.542, 2.671, -7.276], [-3.071, 5.332, -7.276], [1.531, 2.676, -7.244], [-4.601, 2.667, -7.243], [-1.542, 7.983, -7.244], [3.077, 5.33, -7.22], [-4.607, 2.666, -5.347], [-3.072, 5.329, -5.362], [-1.538, 2.67, -5.363], [-0.002, 5.328, -5.363], [-0.002, -0.005, -5.348], [1.536, 2.672, -5.348], [3.078, 5.33, -5.337], [-6.153, 3.554, -4.724], [3.081, 3.551, -4.721], [-3.073, 3.555, -4.724], [-1.538, 6.215, -4.724], [-1.536, 0.894, -4.721], [-0.002, 3.555, -4.724], [1.534, 6.217, -4.721], [-6.153, 3.553, -2.831], [3.077, 3.553, -2.831], [-3.077, 3.553, -2.831], [-1.538, 6.217, -2.831], [-1.538, 0.888, -2.831], [0.0, 3.553, -2.831], [1.538, 6.217, -2.831], [0.0, 1.776, -2.204], [1.538, 4.441, -2.204], [-4.615, 4.441, -2.204], [4.615, 4.441, -2.204], [-3.077, 1.776, -2.204], [-1.538, 4.441, -2.204], [0.0, 7.105, -2.204], [0.0, 1.776, -0.317], [1.538, 4.441, -0.317], [-4.615, 4.441, -0.317], [4.615, 4.441, -0.317], [-3.077, 1.776, -0.317], [-1.538, 4.441, -0.317], [0.0, 7.105, -0.317], [-4.615, 2.664, 0.307], [-3.077, 5.329, 0.307], [-1.538, 2.664, 0.307], [0.0, 5.329, 0.307], [0.0, 0.0, 0.307], [1.538, 2.664, 0.307], [3.077, 5.329, 0.307], [-4.615, 2.664, 2.2], [-3.077, 5.329, 2.2], [-1.538, 2.664, 2.2], [0.0, 5.329, 2.2], [0.0, 0.0, 2.2], [1.538, 2.664, 2.2], [3.077, 5.329, 2.2], [0.0, 1.776, 2.831], [1.538, 4.441, 2.831], [-4.615, 4.441, 2.831], [4.615, 4.441, 2.831], [-3.077, 1.776, 2.831], [-1.538, 4.441, 2.831], [0.0, 7.105, 2.831], [-0.0, 1.774, 4.73], [1.537, 4.441, 4.724], [-4.617, 4.439, 4.722], [4.616, 4.44, 4.722], [-3.078, 1.772, 4.724], [-1.537, 4.436, 4.722], [0.003, 7.103, 4.724], [-6.151, 3.547, 5.352], [3.077, 3.554, 5.342], [-3.08, 3.549, 5.342], [-1.536, 6.212, 5.342], [-1.542, 0.884, 5.351], [0.001, 3.554, 5.352], [1.538, 6.215, 5.356], [-1.53, 6.218, 7.232], [-3.078, 3.538, 7.232], [3.067, 3.554, 7.232], [1.538, 6.213, 7.257], [0.003, 3.557, 7.251], [-1.548, 0.883, 7.251], [-6.148, 3.541, 7.252], [-3.077, 5.325, 7.829], [6.149, 5.32, 7.837], [-1.541, 2.666, 7.837], [1.544, 2.659, 7.837], [0.001, 5.341, 7.881], [-4.602, 2.65, 7.882], [3.062, 5.318, 7.882], [-3.077, 5.324, 9.705], [6.106, 5.335, 9.746], [-1.505, 2.695, 9.747], [1.55, 2.615, 9.748], [-0.032, 5.347, 9.81], [-4.582, 2.677, 9.811], [3.074, 5.286, 9.812], [-6.167, 3.532, 10.323], [-1.546, 0.902, 10.326], [0.019, 3.546, 10.325], [-1.57, 6.241, 10.438], [3.068, 3.506, 10.438], [-3.038, 3.561, 10.437], [1.538, 6.213, 10.541], [-2.564, 1.615, 12.277], [-6.274, 2.312, 12.286], [1.128, 4.076, 12.284], [-3.082, 5.332, 12.4], [-0.001, 1.775, 14.189], [3.159, 4.511, 14.397], [-0.753, 5.667, 14.401], [-3.948, 3.148, 14.402], [-1.59, 3.479, 14.649], [5.472, 4.876, 14.655], [2.268, 2.302, 14.654], [1.538, 6.218, 14.726], [0.744, 3.985, 16.617], [-3.078, 5.331, 16.608], [-2.286, 1.319, 16.617], [-6.155, 2.695, 16.618], [3.074, 4.445, 18.567], [2.309, 2.228, 18.916], [-0.768, 5.778, 18.562], [-1.543, 3.556, 18.905], [0.0, 1.777, 18.571], [5.38, 4.882, 18.916], [-3.852, 3.108, 18.563], [1.54, 6.217, 18.921], [0.739, 4.006, 20.853], [-3.069, 5.307, 20.853], [-2.292, 1.357, 20.854], [-6.156, 2.667, 20.844]]}, "structure_relaxed_in_r2scan": {"lattice_angstrom": [[6.153, 5.329, 0.0], [-7.692, 2.664, 0.0], [4.632, 0.005, 37.536]], "species": ["Ga", "Ga", "Ga", "Ga", "Ga", "Ga", "Ga", "Ga", "Er", "Er", "Er", "Er", "Si", "Si", "Si", "Si", "Si", "Si", "Si", "C", "C", "C", "C", "C", "C", "C", "Si", "Si", "Si", "Si", "Si", "Si", "Si", "C", "C", "C", "C", "C", "C", "C", "Si", "Si", "Si", "Si", "Si", "Si", "Si", "C", "C", "C", "C", "C", "C", "C", "Si", "Si", "Si", "Si", "Si", "Si", "Si", "C", "C", "C", "C", "C", "C", "C", "Si", "Si", "Si", "Si", "Si", "Si", "Si", "C", "C", "C", "C", "C", "C", "C", "Si", "Si", "Si", "Si", "Si", "Si", "Si", "C", "C", "C", "C", "C", "C", "C", "Si", "Si", "Si", "Si", "Si", "Si", "Si", "C", "C", "C", "C", "C", "C", "C", "Si", "Si", "Si", "Si", "Si", "Si", "Si", "C", "C", "C", "C", "C", "C", "C", "Si", "Si", "Si", "Si", "Si", "Si", "Si", "C", "C", "C", "C", "C", "C", "C", "Er", "Er", "Er", "Er", "Ga", "Ga", "Ga", "Ga", "Ga", "Ga", "Ga", "Ga", "Er", "Er", "Er", "Er", "Ga", "Ga", "Ga", "Ga", "Ga", "Ga", "Ga", "Ga", "Er", "Er", "Er", "Er"], "cartesian_positions_angstrom": [[-1.556, 4.441, -15.06], [-4.614, 1.818, -15.05], [2.246, 3.094, -15.061], [-0.748, 0.414, -15.063], [-3.141, 6.188, -14.862], [0.752, 4.939, -14.866], [-2.266, 2.194, -14.857], [-6.164, 3.551, -14.623], [3.067, 5.312, -12.838], [-3.613, 3.658, -12.687], [0.141, 3.062, -12.684], [-1.188, 6.623, -12.692], [-1.541, 4.445, -10.471], [-3.058, 1.752, -10.419], [1.55, 4.466, -10.418], [4.587, 4.441, -10.419], [-0.016, 1.627, -10.36], [-4.729, 4.535, -10.353], [0.139, 7.162, -10.361], [-0.006, 3.509, -9.854], [-3.112, 3.576, -9.849], [-1.499, 6.238, -9.849], [3.065, 3.592, -9.691], [1.577, 6.21, -9.693], [-1.562, 0.861, -9.692], [-6.15, 3.553, -9.65], [0.0, 3.539, -7.912], [-3.087, 3.561, -7.91], [-1.527, 6.225, -7.911], [3.075, 3.571, -7.835], [-1.552, 0.877, -7.834], [1.556, 6.211, -7.836], [-6.152, 3.554, -7.81], [-0.004, 5.32, -7.274], [-1.544, 2.673, -7.273], [-3.066, 5.332, -7.269], [1.531, 2.675, -7.232], [-4.602, 2.667, -7.235], [-1.542, 7.984, -7.234], [3.077, 5.329, -7.192], [-4.607, 2.665, -5.346], [-3.071, 5.326, -5.359], [-1.539, 2.671, -5.363], [-0.005, 5.324, -5.362], [-0.002, -0.008, -5.345], [1.532, 2.67, -5.344], [3.078, 5.33, -5.324], [-6.152, 3.552, -4.721], [3.08, 3.548, -4.718], [-3.073, 3.554, -4.72], [-1.537, 6.213, -4.721], [-1.534, 0.896, -4.717], [-0.004, 3.555, -4.72], [1.532, 6.216, -4.717], [-6.153, 3.553, -2.831], [3.077, 3.553, -2.831], [-3.077, 3.553, -2.831], [-1.538, 6.217, -2.831], [-1.538, 0.888, -2.831], [0.0, 3.553, -2.831], [1.538, 6.217, -2.831], [0.0, 1.776, -2.204], [1.538, 4.441, -2.204], [-4.615, 4.441, -2.204], [4.615, 4.441, -2.204], [-3.077, 1.776, -2.204], [-1.538, 4.441, -2.204], [0.0, 7.105, -2.204], [0.0, 1.776, -0.317], [1.538, 4.441, -0.317], [-4.615, 4.441, -0.317], [4.615, 4.441, -0.317], [-3.077, 1.776, -0.317], [-1.538, 4.441, -0.317], [0.0, 7.105, -0.317], [-4.615, 2.664, 0.307], [-3.077, 5.329, 0.307], [-1.538, 2.664, 0.307], [0.0, 5.329, 0.307], [0.0, 0.0, 0.307], [1.538, 2.664, 0.307], [3.077, 5.329, 0.307], [-4.615, 2.664, 2.2], [-3.077, 5.329, 2.2], [-1.538, 2.664, 2.2], [0.0, 5.329, 2.2], [0.0, 0.0, 2.2], [1.538, 2.664, 2.2], [3.077, 5.329, 2.2], [0.0, 1.776, 2.831], [1.538, 4.441, 2.831], [-4.615, 4.441, 2.831], [4.615, 4.441, 2.831], [-3.077, 1.776, 2.831], [-1.538, 4.441, 2.831], [0.0, 7.105, 2.831], [0.001, 1.774, 4.723], [1.538, 4.442, 4.718], [-4.616, 4.441, 4.716], [4.615, 4.443, 4.716], [-3.079, 1.777, 4.718], [-1.537, 4.441, 4.716], [0.002, 7.104, 4.718], [-6.15, 3.548, 5.345], [3.078, 3.555, 5.338], [-3.079, 3.555, 5.337], [-1.539, 6.216, 5.336], [-1.543, 0.889, 5.344], [0.001, 3.554, 5.343], [1.539, 6.216, 5.345], [-1.532, 6.227, 7.22], [-3.073, 3.541, 7.22], [3.068, 3.554, 7.222], [1.538, 6.216, 7.237], [0.006, 3.563, 7.235], [-1.549, 0.888, 7.236], [-6.147, 3.544, 7.236], [-3.075, 5.327, 7.828], [6.148, 5.326, 7.833], [-1.538, 2.672, 7.832], [1.545, 2.662, 7.832], [-0.0, 5.349, 7.869], [-4.599, 2.652, 7.869], [3.059, 5.32, 7.868], [-3.076, 5.327, 9.691], [6.103, 5.35, 9.727], [-1.494, 2.699, 9.725], [1.548, 2.611, 9.726], [-0.034, 5.336, 9.778], [-4.589, 2.693, 9.778], [3.088, 5.294, 9.777], [-6.164, 3.538, 10.328], [-1.547, 0.906, 10.322], [0.022, 3.551, 10.323], [-1.565, 6.235, 10.452], [3.076, 3.52, 10.454], [-3.044, 3.568, 10.452], [1.54, 6.218, 10.549], [-2.674, 1.733, 12.12], [-6.304, 2.127, 12.113], [1.296, 4.108, 12.128], [-3.077, 5.344, 12.347], [0.006, 1.788, 14.443], [3.098, 4.438, 14.609], [-0.783, 5.775, 14.616], [-3.84, 3.124, 14.6], [-1.514, 3.562, 14.309], [5.383, 4.914, 14.304], [2.308, 2.207, 14.328], [1.542, 6.218, 14.414], [0.768, 3.976, 16.466], [-3.074, 5.341, 16.502], [-2.28, 1.341, 16.461], [-6.173, 2.686, 16.463], [3.077, 4.449, 18.492], [2.318, 2.228, 18.549], [-0.767, 5.775, 18.495], [-1.536, 3.558, 18.551], [0.004, 1.783, 18.503], [5.39, 4.891, 18.543], [-3.849, 3.109, 18.485], [1.544, 6.219, 18.546], [0.756, 4.01, 20.594], [-3.072, 5.323, 20.588], [-2.293, 1.342, 20.589], [-6.15, 2.666, 20.576]]}}, {"contact_face": "(10-11)", "contact_strains_percent": [-1.2, -1.6], "area_angstrom2": 65.6, "formula": "C72Er16Ga27Si72", "electron_barrier_eV": 1.29, "hole_barrier_eV": 1.61, "interface_energy_J_per_m2": 1.57, "rough_electron_barrier_at_the_opposite_face_eV": 0.81, "k_mesh": [4, 4, 1], "largest_force_eV_per_angstrom": 0.084, "relaxation_settled": true, "thickest_mixed_layer_angstrom": 0.0, "contact_atoms": 43, "contact_atoms_over_3.6_angstrom_from_the_semiconductors": 27, "structure_from_the_learned_potential": {"lattice_angstrom": [[6.153, 5.329, 0.0], [-6.153, 5.329, 0.0], [1.056, 3.046, 36.252]], "species": ["Er", "Er", "Er", "Ga", "Ga", "Ga", "Ga", "Er", "Ga", "Er", "Er", "Ga", "Ga", "Ga", "Si", "Si", "Si", "Si", "Si", "Si", "Si", "Si", "C", "C", "C", "C", "C", "C", "C", "C", "Si", "Si", "Si", "Si", "Si", "Si", "Si", "Si", "C", "C", "C", "C", "C", "C", "C", "C", "Si", "Si", "Si", "Si", "Si", "Si", "Si", "Si", "C", "C", "C", "C", "C", "C", "C", "C", "Si", "Si", "Si", "Si", "Si", "Si", "Si", "Si", "C", "C", "C", "C", "C", "C", "C", "C", "Si", "Si", "Si", "Si", "Si", "Si", "Si", "Si", "C", "C", "C", "C", "C", "C", "C", "C", "Si", "Si", "Si", "Si", "Si", "Si", "Si", "Si", "C", "C", "C", "C", "C", "C", "C", "C", "Si", "Si", "Si", "Si", "Si", "Si", "Si", "Si", "C", "C", "C", "C", "C", "C", "C", "C", "Si", "Si", "Si", "Si", "Si", "Si", "Si", "Si", "C", "C", "C", "C", "C", "C", "C", "C", "Si", "Si", "Si", "Si", "Si", "Si", "Si", "Si", "C", "C", "C", "C", "C", "C", "C", "C", "Ga", "Er", "Er", "Er", "Ga", "Er", "Ga", "Ga", "Ga", "Ga", "Ga", "Er", "Er", "Er", "Ga", "Ga", "Ga", "Ga", "Ga", "Ga", "Er", "Er", "Er", "Ga", "Ga", "Ga", "Ga", "Ga", "Ga"], "cartesian_positions_angstrom": [[-1.655, 3.534, -15.54], [0.371, 8.848, -15.46], [2.461, 3.513, -15.452], [0.352, 1.343, -15.172], [2.464, 6.735, -15.113], [-1.628, 6.654, -14.515], [0.258, 2.819, -13.128], [4.474, 5.872, -12.942], [2.459, 8.238, -12.944], [-4.176, 5.828, -12.826], [0.863, 5.76, -12.819], [-1.659, 4.355, -12.773], [-0.397, 8.543, -12.59], [2.721, 3.438, -12.457], [0.016, 1.812, -10.498], [3.023, 7.144, -10.484], [-1.536, 4.474, -10.375], [-3.066, 7.176, -10.38], [-4.608, 4.392, -10.364], [-0.061, 7.163, -10.367], [4.64, 4.375, -10.359], [1.576, 4.391, -10.333], [4.604, 6.223, -9.932], [-4.613, 6.227, -9.848], [1.505, 6.224, -9.841], [0.0, 3.544, -9.767], [-3.06, 3.541, -9.749], [-1.56, 6.247, -9.745], [0.02, 8.893, -9.671], [3.11, 3.566, -9.647], [4.61, 6.224, -7.925], [-4.615, 6.221, -7.899], [1.528, 6.221, -7.893], [0.003, 3.545, -7.872], [-3.074, 3.545, -7.864], [-1.545, 6.227, -7.856], [0.004, 8.883, -7.814], [3.089, 3.555, -7.801], [-0.006, 0.02, -7.277], [3.077, 5.351, -7.27], [-1.535, 2.655, -7.269], [-0.001, 5.327, -7.266], [-3.086, 5.328, -7.264], [1.538, 2.658, -7.25], [1.545, 7.986, -7.247], [-1.53, 7.99, -7.211], [-3.08, 5.33, -5.354], [-1.534, 7.992, -5.329], [-1.536, 2.66, -5.357], [0.002, 5.327, -5.355], [1.543, 7.989, -5.346], [-0.002, 0.01, -5.357], [1.537, 2.661, -5.348], [3.079, 5.34, -5.355], [-4.616, 6.216, -4.724], [3.075, 3.558, -4.726], [-3.073, 3.552, -4.728], [-1.538, 6.213, -4.722], [0.006, 8.888, -4.725], [4.616, 6.219, -4.724], [-0.001, 3.551, -4.728], [1.537, 6.215, -4.724], [-4.615, 6.217, -2.831], [3.077, 3.553, -2.831], [-3.077, 3.553, -2.831], [-1.538, 6.217, -2.831], [0.0, 8.882, -2.831], [4.615, 6.217, -2.831], [0.0, 3.553, -2.831], [1.538, 6.217, -2.831], [0.0, 1.776, -2.204], [1.538, 4.441, -2.204], [-4.615, 4.441, -2.204], [-3.077, 7.105, -2.204], [4.615, 4.441, -2.204], [3.077, 7.105, -2.204], [-1.538, 4.441, -2.204], [0.0, 7.105, -2.204], [0.0, 1.776, -0.317], [1.538, 4.441, -0.317], [-4.615, 4.441, -0.317], [-3.077, 7.105, -0.317], [4.615, 4.441, -0.317], [3.077, 7.105, -0.317], [-1.538, 4.441, -0.317], [0.0, 7.105, -0.317], [-3.077, 5.329, 0.307], [-1.538, 7.993, 0.307], [-1.538, 2.664, 0.307], [0.0, 5.329, 0.307], [1.538, 7.993, 0.307], [0.0, 0.0, 0.307], [1.538, 2.664, 0.307], [3.077, 5.329, 0.307], [-3.077, 5.329, 2.2], [-1.538, 7.993, 2.2], [-1.538, 2.664, 2.2], [0.0, 5.329, 2.2], [1.538, 7.993, 2.2], [0.0, 0.0, 2.2], [1.538, 2.664, 2.2], [3.077, 5.329, 2.2], [0.0, 1.776, 2.831], [1.538, 4.441, 2.831], [-4.615, 4.441, 2.831], [-3.077, 7.105, 2.831], [4.615, 4.441, 2.831], [3.077, 7.105, 2.831], [-1.538, 4.441, 2.831], [0.0, 7.105, 2.831], [-0.003, 1.776, 4.721], [1.536, 4.438, 4.725], [-4.613, 4.438, 4.72], [-3.076, 7.104, 4.719], [4.618, 4.44, 4.722], [3.076, 7.102, 4.722], [-1.541, 4.438, 4.721], [0.001, 7.103, 4.72], [-4.616, 6.217, 5.338], [3.078, 3.552, 5.347], [-3.077, 3.546, 5.35], [-1.537, 6.215, 5.344], [0.004, 8.878, 5.344], [4.613, 6.217, 5.353], [-0.005, 3.551, 5.354], [1.537, 6.214, 5.355], [-4.619, 6.211, 7.222], [3.087, 3.545, 7.233], [-1.539, 6.218, 7.233], [0.008, 8.877, 7.233], [1.534, 6.215, 7.246], [-3.075, 3.544, 7.242], [4.616, 6.219, 7.246], [-0.015, 3.547, 7.245], [-3.082, 5.325, 7.826], [-6.153, 5.324, 7.84], [1.534, 2.664, 7.839], [-1.524, 7.993, 7.853], [3.077, 5.318, 7.864], [-0.006, 5.325, 7.87], [1.541, 7.99, 7.877], [-1.544, 2.658, 7.891], [-3.085, 5.331, 9.713], [1.56, 2.693, 9.716], [6.133, 5.31, 9.742], [3.088, 5.334, 9.754], [0.002, 5.319, 9.769], [-1.477, 7.989, 9.76], [1.543, 7.996, 9.796], [-1.586, 2.662, 9.824], [-4.621, 6.212, 10.351], [-1.574, 6.218, 10.369], [3.109, 3.498, 10.386], [1.545, 6.199, 10.387], [0.012, 8.898, 10.433], [4.635, 6.198, 10.423], [-3.085, 3.601, 10.431], [-0.009, 3.55, 10.432], [-2.819, 7.108, 12.079], [0.291, 1.916, 12.131], [-4.52, 4.306, 12.288], [4.004, 4.694, 12.373], [1.528, 6.398, 12.429], [-1.08, 4.829, 12.454], [-0.529, 7.614, 13.229], [-2.487, 2.119, 13.331], [1.39, 4.075, 14.177], [-0.48, 9.596, 14.687], [-2.696, 4.079, 14.822], [-2.768, 7.209, 15.115], [1.44, 7.214, 15.366], [-0.559, 1.94, 15.476], [3.428, 4.866, 15.583], [-0.552, 4.922, 15.65], [-4.683, 4.871, 15.88], [1.48, 1.248, 17.548], [-0.618, 6.525, 17.486], [3.472, 6.457, 17.491], [-2.617, 4.237, 18.0], [1.428, 4.248, 17.954], [-0.617, 9.553, 18.019], [-2.638, 7.319, 18.516], [1.45, 7.313, 18.5], [-0.628, 1.865, 18.509], [1.389, 8.908, 20.326], [-0.627, 3.474, 20.252], [3.58, 3.58, 20.35]]}, "structure_relaxed_in_r2scan": {"lattice_angstrom": [[6.153, 5.329, 0.0], [-6.153, 5.329, 0.0], [0.984, 3.264, 36.076]], "species": ["Er", "Er", "Er", "Ga", "Ga", "Ga", "Ga", "Er", "Ga", "Er", "Er", "Ga", "Ga", "Ga", "Si", "Si", "Si", "Si", "Si", "Si", "Si", "Si", "C", "C", "C", "C", "C", "C", "C", "C", "Si", "Si", "Si", "Si", "Si", "Si", "Si", "Si", "C", "C", "C", "C", "C", "C", "C", "C", "Si", "Si", "Si", "Si", "Si", "Si", "Si", "Si", "C", "C", "C", "C", "C", "C", "C", "C", "Si", "Si", "Si", "Si", "Si", "Si", "Si", "Si", "C", "C", "C", "C", "C", "C", "C", "C", "Si", "Si", "Si", "Si", "Si", "Si", "Si", "Si", "C", "C", "C", "C", "C", "C", "C", "C", "Si", "Si", "Si", "Si", "Si", "Si", "Si", "Si", "C", "C", "C", "C", "C", "C", "C", "C", "Si", "Si", "Si", "Si", "Si", "Si", "Si", "Si", "C", "C", "C", "C", "C", "C", "C", "C", "Si", "Si", "Si", "Si", "Si", "Si", "Si", "Si", "C", "C", "C", "C", "C", "C", "C", "C", "Si", "Si", "Si", "Si", "Si", "Si", "Si", "Si", "C", "C", "C", "C", "C", "C", "C", "C", "Ga", "Er", "Er", "Er", "Ga", "Er", "Ga", "Ga", "Ga", "Ga", "Ga", "Er", "Er", "Er", "Ga", "Ga", "Ga", "Ga", "Ga", "Ga", "Er", "Er", "Er", "Ga", "Ga", "Ga", "Ga", "Ga", "Ga"], "cartesian_positions_angstrom": [[-1.579, 3.429, -15.55], [0.465, 8.762, -15.468], [2.513, 3.419, -15.467], [0.428, 1.273, -15.128], [2.551, 6.602, -15.118], [-1.576, 6.637, -14.598], [0.339, 2.796, -13.107], [4.576, 5.818, -12.901], [2.652, 8.129, -13.096], [-4.09, 5.794, -12.833], [0.933, 5.79, -12.828], [-1.581, 4.349, -12.796], [0.178, 8.763, -12.507], [2.808, 3.439, -12.505], [0.01, 1.815, -10.482], [3.028, 7.144, -10.484], [-1.555, 4.473, -10.395], [-3.075, 7.177, -10.398], [-4.667, 4.41, -10.365], [-0.041, 7.175, -10.392], [4.6, 4.38, -10.383], [1.558, 4.408, -10.365], [4.596, 6.225, -9.904], [-4.628, 6.235, -9.82], [1.515, 6.234, -9.821], [-0.016, 3.554, -9.763], [-3.095, 3.555, -9.764], [-1.558, 6.25, -9.767], [-0.027, 8.894, -9.647], [3.074, 3.566, -9.647], [4.602, 6.224, -7.92], [-4.624, 6.227, -7.892], [1.52, 6.227, -7.893], [-0.01, 3.547, -7.877], [-3.093, 3.548, -7.877], [-1.552, 6.233, -7.87], [-0.018, 8.886, -7.807], [3.07, 3.557, -7.807], [-0.015, 0.022, -7.26], [3.067, 5.351, -7.26], [-1.551, 2.661, -7.267], [-0.012, 5.33, -7.264], [-3.09, 5.331, -7.264], [1.524, 2.663, -7.237], [1.53, 7.992, -7.237], [-1.55, 7.991, -7.204], [-3.085, 5.33, -5.358], [-1.546, 7.991, -5.329], [-1.546, 2.663, -5.361], [-0.006, 5.33, -5.357], [1.535, 7.992, -5.345], [-0.01, 0.014, -5.353], [1.528, 2.663, -5.345], [3.072, 5.343, -5.353], [-4.62, 6.217, -4.721], [3.068, 3.56, -4.722], [-3.08, 3.554, -4.726], [-1.545, 6.213, -4.719], [-0.004, 8.889, -4.722], [4.609, 6.223, -4.721], [-0.009, 3.554, -4.726], [1.53, 6.218, -4.721], [-4.615, 6.217, -2.831], [3.077, 3.553, -2.831], [-3.077, 3.553, -2.831], [-1.538, 6.217, -2.831], [0.0, 8.882, -2.831], [4.615, 6.217, -2.831], [0.0, 3.553, -2.831], [1.538, 6.217, -2.831], [0.0, 1.776, -2.204], [1.538, 4.441, -2.204], [-4.615, 4.441, -2.204], [-3.077, 7.105, -2.204], [4.615, 4.441, -2.204], [3.077, 7.105, -2.204], [-1.538, 4.441, -2.204], [0.0, 7.105, -2.204], [0.0, 1.776, -0.317], [1.538, 4.441, -0.317], [-4.615, 4.441, -0.317], [-3.077, 7.105, -0.317], [4.615, 4.441, -0.317], [3.077, 7.105, -0.317], [-1.538, 4.441, -0.317], [0.0, 7.105, -0.317], [-3.077, 5.329, 0.307], [-1.538, 7.993, 0.307], [-1.538, 2.664, 0.307], [0.0, 5.329, 0.307], [1.538, 7.993, 0.307], [0.0, 0.0, 0.307], [1.538, 2.664, 0.307], [3.077, 5.329, 0.307], [-3.077, 5.329, 2.2], [-1.538, 7.993, 2.2], [-1.538, 2.664, 2.2], [0.0, 5.329, 2.2], [1.538, 7.993, 2.2], [0.0, 0.0, 2.2], [1.538, 2.664, 2.2], [3.077, 5.329, 2.2], [0.0, 1.776, 2.831], [1.538, 4.441, 2.831], [-4.615, 4.441, 2.831], [-3.077, 7.105, 2.831], [4.615, 4.441, 2.831], [3.077, 7.105, 2.831], [-1.538, 4.441, 2.831], [0.0, 7.105, 2.831], [-0.003, 1.772, 4.722], [1.537, 4.434, 4.727], [-4.614, 4.435, 4.72], [-3.076, 7.1, 4.72], [4.617, 4.436, 4.723], [3.075, 7.1, 4.722], [-1.54, 4.435, 4.722], [0.0, 7.099, 4.72], [-4.617, 6.214, 5.34], [3.078, 3.546, 5.351], [-3.077, 3.544, 5.349], [-1.537, 6.212, 5.346], [0.003, 8.872, 5.344], [4.61, 6.213, 5.349], [-0.004, 3.547, 5.355], [1.537, 6.21, 5.357], [-4.623, 6.203, 7.227], [3.087, 3.537, 7.24], [-1.541, 6.21, 7.236], [0.004, 8.869, 7.233], [1.535, 6.208, 7.25], [-3.075, 3.538, 7.242], [4.616, 6.21, 7.242], [-0.013, 3.539, 7.25], [-3.084, 5.319, 7.834], [-6.158, 5.313, 7.835], [1.534, 2.655, 7.855], [-1.526, 7.982, 7.863], [3.078, 5.31, 7.868], [-0.009, 5.317, 7.874], [1.542, 7.985, 7.877], [-1.544, 2.65, 7.889], [-3.084, 5.318, 9.718], [1.566, 2.676, 9.734], [6.133, 5.295, 9.732], [3.083, 5.323, 9.758], [0.007, 5.317, 9.77], [-1.485, 7.978, 9.77], [1.543, 7.977, 9.792], [-1.575, 2.65, 9.816], [-4.636, 6.182, 10.36], [-1.583, 6.205, 10.395], [3.11, 3.49, 10.411], [1.547, 6.19, 10.382], [0.014, 8.884, 10.432], [4.644, 6.186, 10.431], [-3.075, 3.582, 10.437], [-0.009, 3.542, 10.448], [-2.819, 7.131, 12.117], [0.317, 1.906, 12.115], [-4.529, 4.272, 12.235], [4.012, 4.747, 12.333], [1.529, 6.347, 12.433], [-1.078, 4.82, 12.395], [-0.517, 7.577, 13.242], [-2.487, 2.148, 13.303], [1.41, 4.073, 14.168], [-0.451, 9.676, 14.56], [-2.698, 4.119, 14.764], [-2.748, 7.232, 15.081], [1.472, 7.235, 15.324], [-0.584, 1.968, 15.4], [3.471, 4.898, 15.529], [-0.557, 4.993, 15.559], [-4.683, 4.872, 15.833], [1.469, 1.239, 17.5], [-0.602, 6.523, 17.468], [3.486, 6.446, 17.482], [-2.604, 4.331, 17.909], [1.442, 4.322, 17.873], [-0.61, 9.656, 17.958], [-2.644, 7.48, 18.289], [1.474, 7.484, 18.306], [-0.622, 2.038, 18.334], [1.399, 8.963, 20.227], [-0.606, 3.543, 20.159], [3.555, 3.62, 20.232]]}}, {"contact_face": "(11-20)", "contact_strains_percent": [0.4, -2.0], "area_angstrom2": 57.4, "formula": "C63Er14Ga24Si65", "electron_barrier_eV": 2.31, "hole_barrier_eV": 0.6, "interface_energy_J_per_m2": 1.75, "rough_electron_barrier_at_the_opposite_face_eV": 0.85, "k_mesh": [4, 4, 1], "largest_force_eV_per_angstrom": 0.089, "relaxation_settled": true, "thickest_mixed_layer_angstrom": 0.4, "contact_atoms": 38, "contact_atoms_over_3.6_angstrom_from_the_semiconductors": 25, "structure_from_the_learned_potential": {"lattice_angstrom": [[6.153, 5.329, 0.0], [-7.692, 2.664, 0.0], [4.145, 1.203, 37.659]], "species": ["Ga", "Ga", "Er", "Ga", "Ga", "Er", "Er", "Er", "Si", "Ga", "Ga", "Si", "Si", "Si", "Si", "Si", "Si", "Si", "C", "C", "C", "C", "C", "C", "C", "Si", "Si", "Si", "Si", "Si", "Si", "Si", "C", "C", "C", "C", "C", "C", "C", "Si", "Si", "Si", "Si", "Si", "Si", "Si", "C", "C", "C", "C", "C", "C", "C", "Si", "Si", "Si", "Si", "Si", "Si", "Si", "C", "C", "C", "C", "C", "C", "C", "Si", "Si", "Si", "Si", "Si", "Si", "Si", "C", "C", "C", "C", "C", "C", "C", "Si", "Si", "Si", "Si", "Si", "Si", "Si", "C", "C", "C", "C", "C", "C", "C", "Si", "Si", "Si", "Si", "Si", "Si", "Si", "C", "C", "C", "C", "C", "C", "C", "Si", "Si", "Si", "Si", "Si", "Si", "Si", "C", "C", "C", "C", "C", "C", "C", "Si", "Si", "Si", "Si", "Si", "Si", "Si", "C", "C", "C", "C", "C", "C", "C", "Er", "Ga", "Si", "Er", "Ga", "Ga", "Ga", "Ga", "Ga", "Er", "Er", "Ga", "Ga", "Ga", "Ga", "Er", "Er", "Ga", "Ga", "Ga", "Ga", "Er", "Er", "Ga", "Ga", "Ga", "Ga", "Er", "Er"], "cartesian_positions_angstrom": [[0.415, 0.333, -14.86], [-2.707, 3.955, -14.748], [0.397, 3.486, -14.851], [0.494, 6.465, -14.686], [3.407, 3.126, -14.702], [3.499, 6.164, -14.758], [-5.14, 3.375, -12.899], [-1.793, 6.21, -12.819], [-0.312, 1.371, -12.811], [-2.064, 3.044, -12.538], [2.878, 3.717, -12.316], [0.026, 7.093, -10.505], [0.011, 1.723, -10.448], [-3.078, 1.851, -10.411], [-1.548, 4.359, -10.39], [1.579, 4.429, -10.362], [4.523, 4.447, -10.377], [-4.583, 4.528, -10.284], [-1.555, 6.201, -9.884], [1.551, 6.221, -9.813], [0.02, 3.516, -9.819], [-6.131, 3.546, -9.813], [-1.559, 0.904, -9.795], [-3.084, 3.578, -9.674], [3.068, 3.578, -9.599], [-1.545, 6.21, -7.92], [1.546, 6.226, -7.895], [0.007, 3.538, -7.891], [-6.147, 3.55, -7.89], [-1.546, 0.896, -7.882], [-3.077, 3.56, -7.817], [3.075, 3.564, -7.773], [0.001, 5.329, -7.3], [-1.539, 7.986, -7.295], [-4.623, 2.662, -7.252], [-1.528, 2.664, -7.252], [1.528, 2.652, -7.236], [3.075, 5.353, -7.23], [-3.061, 5.337, -7.225], [-4.62, 2.664, -5.349], [-3.065, 5.333, -5.335], [-1.532, 2.664, -5.35], [0.001, 5.33, -5.37], [0.001, -0.004, -5.368], [1.532, 2.66, -5.342], [3.076, 5.342, -5.339], [-6.158, 3.549, -4.724], [3.076, 3.555, -4.723], [-3.076, 3.55, -4.724], [-1.529, 6.22, -4.725], [-1.531, 0.888, -4.724], [-0.0, 3.558, -4.724], [1.533, 6.218, -4.723], [-6.153, 3.553, -2.831], [3.077, 3.553, -2.831], [-3.077, 3.553, -2.831], [-1.538, 6.217, -2.831], [-1.538, 0.888, -2.831], [0.0, 3.553, -2.831], [1.538, 6.217, -2.831], [0.0, 1.776, -2.204], [1.538, 4.441, -2.204], [-4.615, 4.441, -2.204], [4.615, 4.441, -2.204], [-3.077, 1.776, -2.204], [-1.538, 4.441, -2.204], [0.0, 7.105, -2.204], [0.0, 1.776, -0.317], [1.538, 4.441, -0.317], [-4.615, 4.441, -0.317], [4.615, 4.441, -0.317], [-3.077, 1.776, -0.317], [-1.538, 4.441, -0.317], [0.0, 7.105, -0.317], [-4.615, 2.664, 0.307], [-3.077, 5.329, 0.307], [-1.538, 2.664, 0.307], [0.0, 5.329, 0.307], [0.0, 0.0, 0.307], [1.538, 2.664, 0.307], [3.077, 5.329, 0.307], [-4.615, 2.664, 2.2], [-3.077, 5.329, 2.2], [-1.538, 2.664, 2.2], [0.0, 5.329, 2.2], [0.0, 0.0, 2.2], [1.538, 2.664, 2.2], [3.077, 5.329, 2.2], [0.0, 1.776, 2.831], [1.538, 4.441, 2.831], [-4.615, 4.441, 2.831], [4.615, 4.441, 2.831], [-3.077, 1.776, 2.831], [-1.538, 4.441, 2.831], [0.0, 7.105, 2.831], [-0.003, 1.773, 4.724], [1.539, 4.436, 4.726], [-4.616, 4.44, 4.727], [4.613, 4.438, 4.726], [-3.074, 1.777, 4.723], [-1.537, 4.441, 4.722], [0.0, 7.101, 4.728], [-6.158, 3.55, 5.347], [3.077, 3.551, 5.356], [-3.073, 3.554, 5.343], [-1.543, 6.216, 5.347], [-1.541, 0.885, 5.351], [-0.002, 3.548, 5.344], [1.546, 6.213, 5.344], [-3.07, 3.555, 7.238], [1.554, 6.211, 7.239], [-6.164, 3.553, 7.244], [-0.002, 3.547, 7.242], [-1.541, 0.882, 7.252], [-1.551, 6.211, 7.249], [3.078, 3.545, 7.261], [0.006, 5.333, 7.81], [-4.607, 2.668, 7.819], [1.534, 2.664, 7.858], [-1.543, 2.656, 7.865], [6.14, 5.321, 7.864], [-3.085, 5.315, 7.882], [3.088, 5.32, 7.898], [-4.6, 2.68, 9.701], [0.036, 5.361, 9.705], [-1.525, 2.691, 9.784], [1.491, 2.683, 9.774], [-1.541, 7.922, 9.784], [-3.08, 5.306, 9.823], [3.054, 5.317, 9.834], [-6.159, 3.525, 10.277], [1.54, 6.247, 10.354], [-0.007, 3.594, 10.354], [-1.529, 6.175, 10.368], [3.052, 3.529, 10.415], [-3.064, 3.535, 10.455], [-1.535, 0.911, 10.453], [-1.113, 4.666, 12.192], [-6.399, 3.643, 12.222], [-1.12, 0.86, 12.338], [-3.801, 1.97, 12.347], [2.788, 3.265, 12.409], [-0.078, 6.972, 14.191], [1.508, 5.031, 14.245], [-3.271, 4.391, 14.298], [-1.621, 2.497, 14.303], [4.526, 4.684, 14.657], [1.425, 2.071, 14.739], [-0.907, 1.59, 16.509], [2.198, 4.31, 16.541], [-6.951, 2.431, 16.483], [-3.905, 5.121, 16.561], [-0.849, 4.712, 16.47], [-3.932, 2.037, 16.518], [-3.162, 4.262, 18.666], [-0.093, 6.943, 18.653], [-1.622, 2.468, 18.634], [1.443, 5.136, 18.662], [4.532, 4.704, 18.653], [1.443, 2.036, 18.635], [2.189, 4.269, 20.781], [-0.872, 1.627, 20.752], [-3.942, 5.146, 20.755], [-6.996, 2.494, 20.77], [-3.942, 2.022, 20.805], [-0.853, 4.718, 20.785]]}, "structure_relaxed_in_r2scan": {"lattice_angstrom": [[6.153, 5.329, 0.0], [-7.692, 2.664, 0.0], [4.113, 1.249, 37.51]], "species": ["Ga", "Ga", "Er", "Ga", "Ga", "Er", "Er", "Er", "Si", "Ga", "Ga", "Si", "Si", "Si", "Si", "Si", "Si", "Si", "C", "C", "C", "C", "C", "C", "C", "Si", "Si", "Si", "Si", "Si", "Si", "Si", "C", "C", "C", "C", "C", "C", "C", "Si", "Si", "Si", "Si", "Si", "Si", "Si", "C", "C", "C", "C", "C", "C", "C", "Si", "Si", "Si", "Si", "Si", "Si", "Si", "C", "C", "C", "C", "C", "C", "C", "Si", "Si", "Si", "Si", "Si", "Si", "Si", "C", "C", "C", "C", "C", "C", "C", "Si", "Si", "Si", "Si", "Si", "Si", "Si", "C", "C", "C", "C", "C", "C", "C", "Si", "Si", "Si", "Si", "Si", "Si", "Si", "C", "C", "C", "C", "C", "C", "C", "Si", "Si", "Si", "Si", "Si", "Si", "Si", "C", "C", "C", "C", "C", "C", "C", "Si", "Si", "Si", "Si", "Si", "Si", "Si", "C", "C", "C", "C", "C", "C", "C", "Er", "Ga", "Si", "Er", "Ga", "Ga", "Ga", "Ga", "Ga", "Er", "Er", "Ga", "Ga", "Ga", "Ga", "Er", "Er", "Ga", "Ga", "Ga", "Ga", "Er", "Er", "Ga", "Ga", "Ga", "Ga", "Er", "Er"], "cartesian_positions_angstrom": [[0.442, 0.264, -14.818], [-2.646, 3.938, -14.709], [0.42, 3.422, -14.846], [0.554, 6.413, -14.611], [3.412, 3.055, -14.68], [3.517, 6.121, -14.794], [-5.103, 3.314, -12.883], [-1.785, 6.207, -12.76], [-0.278, 1.34, -12.774], [-2.063, 2.974, -12.552], [2.828, 3.705, -12.358], [0.024, 7.109, -10.517], [0.009, 1.725, -10.421], [-3.082, 1.858, -10.428], [-1.556, 4.357, -10.407], [1.585, 4.421, -10.386], [4.506, 4.464, -10.393], [-4.588, 4.54, -10.312], [-1.563, 6.211, -9.913], [1.55, 6.219, -9.828], [0.02, 3.523, -9.817], [-6.135, 3.551, -9.794], [-1.567, 0.91, -9.782], [-3.092, 3.585, -9.682], [3.068, 3.582, -9.597], [-1.55, 6.216, -7.931], [1.544, 6.225, -7.905], [0.008, 3.542, -7.894], [-6.147, 3.553, -7.884], [-1.556, 0.898, -7.88], [-3.082, 3.566, -7.825], [3.074, 3.566, -7.774], [-0.005, 5.332, -7.304], [-1.544, 7.99, -7.292], [-4.622, 2.662, -7.249], [-1.533, 2.669, -7.252], [1.529, 2.657, -7.231], [3.068, 5.352, -7.226], [-3.064, 5.342, -7.224], [-4.621, 2.663, -5.35], [-3.067, 5.335, -5.338], [-1.534, 2.666, -5.352], [-0.002, 5.332, -5.372], [-0.001, -0.004, -5.367], [1.53, 2.661, -5.342], [3.073, 5.343, -5.34], [-6.158, 3.55, -4.727], [3.075, 3.556, -4.725], [-3.077, 3.552, -4.726], [-1.532, 6.22, -4.728], [-1.534, 0.89, -4.727], [-0.002, 3.56, -4.728], [1.531, 6.219, -4.725], [-6.153, 3.553, -2.831], [3.077, 3.553, -2.831], [-3.077, 3.553, -2.831], [-1.538, 6.217, -2.831], [-1.538, 0.888, -2.831], [0.0, 3.553, -2.831], [1.538, 6.217, -2.831], [0.0, 1.776, -2.204], [1.538, 4.441, -2.204], [-4.615, 4.441, -2.204], [4.615, 4.441, -2.204], [-3.077, 1.776, -2.204], [-1.538, 4.441, -2.204], [0.0, 7.105, -2.204], [0.0, 1.776, -0.317], [1.538, 4.441, -0.317], [-4.615, 4.441, -0.317], [4.615, 4.441, -0.317], [-3.077, 1.776, -0.317], [-1.538, 4.441, -0.317], [0.0, 7.105, -0.317], [-4.615, 2.664, 0.307], [-3.077, 5.329, 0.307], [-1.538, 2.664, 0.307], [0.0, 5.329, 0.307], [0.0, 0.0, 0.307], [1.538, 2.664, 0.307], [3.077, 5.329, 0.307], [-4.615, 2.664, 2.2], [-3.077, 5.329, 2.2], [-1.538, 2.664, 2.2], [0.0, 5.329, 2.2], [0.0, 0.0, 2.2], [1.538, 2.664, 2.2], [3.077, 5.329, 2.2], [0.0, 1.776, 2.831], [1.538, 4.441, 2.831], [-4.615, 4.441, 2.831], [4.615, 4.441, 2.831], [-3.077, 1.776, 2.831], [-1.538, 4.441, 2.831], [0.0, 7.105, 2.831], [-0.001, 1.775, 4.726], [1.54, 4.439, 4.727], [-4.614, 4.442, 4.728], [4.614, 4.441, 4.727], [-3.073, 1.778, 4.724], [-1.536, 4.442, 4.724], [0.0, 7.104, 4.73], [-6.154, 3.552, 5.348], [3.078, 3.554, 5.354], [-3.072, 3.555, 5.342], [-1.543, 6.217, 5.347], [-1.54, 0.888, 5.35], [-0.0, 3.55, 5.344], [1.547, 6.216, 5.344], [-3.068, 3.558, 7.237], [1.554, 6.214, 7.239], [-6.16, 3.56, 7.245], [0.002, 3.552, 7.242], [-1.539, 0.885, 7.248], [-1.547, 6.216, 7.249], [3.08, 3.547, 7.256], [0.007, 5.336, 7.821], [-4.602, 2.672, 7.83], [1.538, 2.668, 7.864], [-1.541, 2.661, 7.866], [6.143, 5.328, 7.865], [-3.083, 5.318, 7.883], [3.091, 5.323, 7.893], [-4.606, 2.689, 9.707], [0.042, 5.366, 9.708], [-1.516, 2.689, 9.777], [1.497, 2.688, 9.776], [-1.533, 7.934, 9.773], [-3.085, 5.321, 9.814], [3.055, 5.318, 9.821], [-6.158, 3.534, 10.294], [1.541, 6.249, 10.357], [-0.003, 3.599, 10.369], [-1.527, 6.19, 10.369], [3.054, 3.538, 10.424], [-3.054, 3.543, 10.481], [-1.53, 0.912, 10.459], [-1.216, 4.645, 12.089], [-6.349, 3.645, 12.245], [-1.123, 0.781, 12.327], [-3.75, 1.935, 12.254], [2.746, 3.318, 12.41], [-0.075, 6.974, 14.119], [1.486, 5.021, 14.22], [-3.309, 4.356, 14.267], [-1.572, 2.519, 14.228], [4.526, 4.659, 14.626], [1.412, 2.101, 14.723], [-0.943, 1.572, 16.43], [2.207, 4.32, 16.495], [-6.944, 2.437, 16.411], [-3.91, 5.111, 16.509], [-0.852, 4.706, 16.394], [-3.936, 2.042, 16.474], [-3.148, 4.253, 18.587], [-0.132, 6.91, 18.564], [-1.597, 2.48, 18.546], [1.445, 5.146, 18.588], [4.518, 4.709, 18.561], [1.446, 2.029, 18.562], [2.172, 4.255, 20.687], [-0.912, 1.611, 20.662], [-3.93, 5.141, 20.657], [-6.989, 2.506, 20.658], [-3.953, 2.02, 20.705], [-0.852, 4.707, 20.668]]}}], "notes_on_the_results": {"notes": ["the search could add or remove atoms at the chemical potentials given, as if from a reservoir, and the interface energy includes what that gained; had the two crystals been their only source, with pure elements left over, the same cells would give 2.04 J/m², or less if those elements reacted in turn"]}, "run_times": ["structure search with the learned potential PET-MAD, 3 runs (166 to 187 atoms): 1,253 to 1,365 s each on 16 vCPUs (AMD EPYC).", "r²SCAN relaxation in our DFT code, 3 runs (166 to 187 atoms): 134 to 215 s each on 16 vCPUs (Intel Xeon).", "r²SCAN single point in our DFT code (166 atoms): 1,222 s on 16 vCPUs (Intel Xeon).", "r²SCAN single point in our DFT code, 2 runs (166 to 187 atoms): 159 to 261 s each on 16 vCPUs (Intel Xeon)."]}